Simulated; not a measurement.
{"formula": "La3AlTe6", "space_group": "Cmc2_1", "property": "refractive index and optical absorption", "method": {"name": "r²SCAN+rVV10 by independent particles, moved to HSE06's gap, without excitons, local fields, phonons or spin–orbit coupling", "program": "dft", "known_error": "In our tests on 54 crystals with direct gaps over 1.2 eV, it missed the refractive index measured below the gap by 3% on average, while Abbe numbers were about a quarter too high, and absorption near the edge was often only half the measured."}, "notes": ["If p, d or f levels of Te form a band edge, spin–orbit coupling mixes them, which can brighten a weak or forbidden transition, though not one that parity forbids, and can shrink the spread between polarisations. r²SCAN+rVV10 misplaces the f levels of La, so the transitions from or to them are unreliable.", "The onsets share the error of HSE06's gap. In our tests on 150 semiconductors to which it gave 1 to 4 eV, HSE06 missed the measured gap by 0.3 eV on average, and was up to about 1 eV too narrow in ionic ones.", "Coordinates of k are in the reciprocal axes of the conventional cell.", "The remaining notes are on the crystal's structure and ground state.", "The gap in r²SCAN+rVV10 is typically 20 to 30% too narrow, by our tests.", "With spin–orbit coupling a gap in r²SCAN+rVV10 is usually too narrow, so it needn't be nearer the real one than the gap without."], "caution": "Some of these results are doubtful; see the notes after them.", "structure": {"cell": {"a": 12.517, "b": 15.355, "c": 7.452}, "sites": [["La", "4a", 0, 0.0986, 0], ["La", "8b", 0.1807, 0.4026, 0.1063], ["Al", "4a", 0, 0.2975, 0.647], ["Te", "4a", 0, 0.2789, 0.2981], ["Te", "4a", 0, 0.458, 0.7836], ["Te", "8b", 0.1626, 0.0357, 0.3024], ["Te", "8b", 0.1676, 0.2359, 0.8146]], "relaxed_in": "r²SCAN+rVV10", "starting_structure": "a calculated one from the Alexandria database"}, "values": {"refractive_index_at_long_wavelengths": 2.82, "electronic_permittivity": 7.95, "refractive_index_at_589_nm": 3.38, "refractive_index_at_589_nm_by_polarisation": {"along a": 3.4, "along b": 3.37, "along c": 3.37}, "birefringence_at_long_wavelengths": 0.083, "birefringence_at_589_nm": 0.03, "abbe_number": null, "onset_of_direct_absorption_at_1_per_μm_eV": 1.98, "onset_above_band_gap_eV": 0.21, "onset_of_direct_absorption_at_10_per_μm_eV": 2.71, "direct_absorption_at_589_nm_per_μm": 3.7, "efficiency_of_an_ideal_solar_cell_0.5_μm_thick_by_direct_absorption_percent": 20.9}, "ground_state": {"method": "r²SCAN+rVV10", "program": "dft", "energy_above_hull_meV_per_atom": 30, "magnetic_order": "none"}, "notes_on_the_results": {"notes": ["Every transition is moved up by 0.30 eV, which makes the least direct gap 1.87 eV, as in HSE06. The band gap in HSE06 is 1.77 eV, and without phonons nothing is absorbed between the two.", "The transition across r²SCAN+rVV10's least direct gap, at the zone-boundary point k = (0, 1, 0), is forbidden or nearly so: its Kane energy 2|p|²/m is under 0.01 eV. The first transition at that point whose mean Kane energy is 1 eV or more lies 0.38 eV higher.", "Some polarisation reaches 1 per μm at 1.92 eV, and at 2.09 eV all of them do, a spread of 0.17 eV. By axis, it is first reached at 1.92 eV along a, 2.09 eV along b and 2.06 eV along c.", "Up to 9 eV, the mean ε₂, smoothed by 0.1 eV, has a peak of 12 at 4.9 eV.", "Light of 589 nm lies above the direct gap, so the index there is the real part of a complex one, which we haven't tested and which can change fast with the wavelength. The mean index rises by 0.2831 from 656 to 486 nm, for an Abbe number of 8.4, which doesn't count, since the crystal absorbs at or near those wavelengths.", "Sunlight (AM1.5G) offers 20.6 mA/cm² above the band gap of 1.77 eV, of which a film 500 nm thick on a mirror, with no reflection at its front, absorbs 15.5 by direct transitions. With only the radiative loss of a perfect absorber with that gap, a film's efficiency would be 20.9%.", "Spin–orbit coupling, which is left out, narrows the least direct gap by 0.15 eV, and may move the onsets by as much. The absorption at 589 nm could then be much stronger.", "The remaining notes are on the crystal's structure and ground state.", "The ground state's band edges weren't searched for again with spin–orbit coupling, so its gap with that may be too wide."]}, "run_times": {"this_property": ["HSE06 single point with band energies (20 atoms, 16 k-points, bands at 2 k-points): 63 s on 32 vCPUs (AMD EPYC).", "r²SCAN+rVV10 single point with independent-particle optics (20 atoms, 24 k-points, 12-point k-mesh for the optics, 325 bands, k·p interpolation between the k-points): 3.9 min on 4 vCPUs (AMD EPYC).", "r²SCAN+rVV10 single point with independent-particle optics (20 atoms, 24 k-points, 1 k-point for the optics, 113 empty bands): 1.9 min on 4 vCPUs (AMD EPYC).", "Together these used 57 vCPU-minutes."]}}